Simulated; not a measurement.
{"formula": "C16H14O6", "space_group": "Pba2", "property": "Bader charges", "method": {"name": "r²SCAN+rVV10, with Bader's analysis of the density", "program": "our DFT code", "known_error": "In our tests on over 100 crystals, our DFT code's and VASP's mean charges of an element differed by 0.01 e in the median, and by about 0.3 e at most, in perchlorates, where our DFT code's match a calculation with all the electrons."}, "notes": ["Sites are numbered by element in the order of the structure's list, and are given only where an element's atoms differ by 0.05 e or more.", "A Bader charge is not an oxidation state: in a salt it's usually smaller, and in an alloy it also counts how the atoms share the space.", "Our own script averages the atoms' charges, and gives any maximum of the density on a bond between two like atoms of a non-metal or metalloid to those atoms.", "The remaining notes are on the crystal's structure and ground state.", "In a crystal of molecules, the gap in r²SCAN+rVV10 was typically 35 to 45% narrower than by G₀W₀ in our tests."], "structure": {"cell": {"a": 12.258, "b": 13.88, "c": 3.723}, "sites": [["C", "4c", 0.06, 0.0039, 0], ["C", "4c", 0.0892, 0.3515, 0.1319], ["C", "4c", 0.1101, 0.0852, 0.8599], ["C", "4c", 0.1259, 0.9269, 0.114], ["C", "4c", 0.2108, 0.5131, 0.9265], ["C", "4c", 0.2229, 0.0908, 0.8218], ["C", "4c", 0.2356, 0.6769, 0.656], ["C", "4c", 0.2412, 0.9323, 0.0722], ["H", "4c", 0.0496, 0.4097, 0.2813], ["H", "4c", 0.0603, 0.2824, 0.2317], ["H", "4c", 0.06, 0.1442, 0.765], ["H", "4c", 0.0689, 0.3579, 0.8475], ["H", "4c", 0.1251, 0.7982, 0.3535], ["H", "4c", 0.1233, 0.5187, 0.8912], ["H", "4c", 0.2014, 0.2309, 0.5944], ["O", "4c", 0.0776, 0.8505, 0.2577], ["O", "4c", 0.1398, 0.6939, 0.5776], ["O", "4c", 0.2044, 0.3527, 0.1855]], "relaxed_in": "r²SCAN+rVV10", "starting_structure": "a measured one from the Crystallography Open Database"}, "values": {"mean_charges_e": {"C": 0.32, "H": 0.14, "O": -1.2}, "charges_of_unlike_sites_e": {"C1": 0.04, "C2": 0.45, "C3": -0.02, "C4": 0.64, "C5": 0.0, "C6": 0.0, "C7": 0.95, "C8": 0.53, "H1": 0.03, "H2": 0.08, "H3": 0.09, "H4": 0.05, "H5": 0.66, "H6": 0.06, "H7": 0.05, "O1": -1.22, "O2": -1.21, "O3": -1.17}, "mean_basin_volumes_Å3": {"C": 9.0, "H": 5.6, "O": 15.7}}, "ground_state": {"method": "r²SCAN+rVV10", "program": "our DFT code", "energy_above_hull_meV_per_atom": 246, "magnetic_order": "none"}, "notes_on_the_results": {"notes": ["The remaining notes are on the crystal's structure and ground state.", "Its volume ends 6% smaller than in the measured structure from which it began. The calculation leaves out thermal and zero-point expansion."]}, "run_times": {"this_property": ["Our DFT code, r²SCAN+rVV10 single point with Bader charges (72 atoms, 90 k-points): 87 s on 16 vCPUs (Intel Xeon)."]}}